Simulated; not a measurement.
{"formula": "CoAl", "space_group": "Pm-3m", "property": "phonon spectrum", "method": {"name": "harmonic phonons by finite displacements in r²SCAN", "program": "The DFT code for the forces and phonopy 4.13 for the interpolation, with our own scripts for the force constants and sums", "known_error": "In our tests on crystals that r²SCAN makes magnetic metals, the highest optical frequency at Γ, without any longitudinal shift, was typically 4% from the measured one and at worst 19% (12 crystals), but it gave a stable ferromagnet (hcp Co) a large imaginary mode in two programs."}, "notes": ["The force constants are from frozen waves at 10 distinct wavevectors, on a superlattice that is at least 9 Å across.", "Its magnetic state has less symmetry than its space group, as has any distortion that comes with it, which can split modes, and where it makes two kinds of one named point, the softer is listed.", "The electrons are smeared by 0.15 eV, which weakens any anomaly that comes from the Fermi surface.", "On a superlattice under 10 Å across the displacements may be off by 5% or more, since it has few of the long waves on which they rest.", "The sums over the modes are given whether or not the crystal survives to each temperature, and leave out anharmonicity, thermal expansion, the electrons' part and the spins' part.", "The k-points can move a metal's low modes far: in our tests a denser mesh raised one by half in one metal, and made a large imaginary one real in another.", "The spectrum is that of this magnetic state, and weak moments that the real metal lacks could hide an instability.", "An instability that the Fermi surface causes between the calculated wavevectors could be missed, as could a weak one to a uniform strain.", "The Debye temperature is that of a Debye spectrum with the same mean frequency, and can lie far from the usual one, which rests on the sound waves.", "The dispersion's lines are in the reciprocal axes of the conventional cell, and run from Γ up to the wave that doubles the primitive cell. A point with * is interpolated, which is least sure for the lowest branches, and can make a real mode imaginary. On a superlattice under 10 Å across, a low mode with * can be off by half or more, as one was in our test of HfVGe. The moments make some equivalent directions unlike. Each line is only one of those, and its indices don't say which.", "The remaining notes are on the crystal's structure and ground state.", "r²SCAN can give a metal moments that are too large, or that the real one lacks, and can choose the wrong order."], "caution": "The crystal's structure or ground state is in some doubt; see the notes after the results.", "values": {"has_imaginary_modes": false, "highest_frequency_cm-1": 438, "optical_frequencies_at_gamma_cm-1": [343, 343, 346], "frequencies_at_zone_boundary_cm-1": {"M": [187, 202, 245, 293, 392, 405], "X": [212, 212, 258, 302, 302, 409], "R": [254, 264, 264, 359, 383, 383]}, "dispersion_cm-1": {"(ζ, 0, 0)": {"ζ = 0": [0, 0, 0, 343, 343, 346], "ζ = 1/8*": [70, 70, 88, 339, 339, 358], "ζ = 1/4*": [135, 135, 169, 327, 327, 384], "ζ = 3/8*": [188, 188, 233, 311, 311, 403], "ζ = 1/2": [212, 212, 258, 302, 302, 409]}, "(ζ, ζ, 0)": {"ζ = 0": [0, 0, 0, 343, 343, 346], "ζ = 1/8*": [80, 100, 146, 335, 353, 354], "ζ = 1/4": [143, 181, 238, 316, 363, 373], "ζ = 3/8*": [181, 230, 231, 298, 381, 395], "ζ = 1/2": [187, 202, 245, 293, 392, 405]}, "(ζ, ζ, ζ)": {"ζ = 0": [0, 0, 0, 343, 343, 346], "ζ = 1/8*": [106, 112, 179, 348, 349, 350], "ζ = 1/4*": [181, 194, 253, 351, 359, 360], "ζ = 3/8*": [233, 242, 244, 359, 375, 380], "ζ = 1/2": [254, 264, 264, 359, 383, 383]}}, "density_of_states": {"bin_width_cm-1": 25, "percent_of_modes": [0, 0, 0, 1, 1, 2, 4, 7, 15, 18, 3, 1, 9, 11, 12, 13, 4, 0]}, "mean_frequency_cm-1": 283, "mean_frequency_by_element_cm-1": {"Co": 232, "Al": 334}, "debye_temperature_of_the_mean_frequency_K": 543, "widest_gap_cm-1": 29, "branch_groups": [{"branches": 3, "range_cm-1": [0, 264], "kinetic_energy_percent": {"Co": 86, "Al": 14}}, {"branches": 3, "range_cm-1": [293, 438], "kinetic_energy_percent": {"Al": 86, "Co": 14}}], "zero_point_energy_meV_per_atom": 52.6, "vibrational_free_energy_meV_per_atom": {"50 K": 53, "100 K": 52, "200 K": 43, "298 K": 27, "600 K": -65, "1000 K": -243}, "vibrational_entropy_J_per_K_mol_atoms": {"50 K": 0.4, "100 K": 3.4, "200 K": 12.5, "298 K": 20.4, "600 K": 36.4, "1000 K": 48.8}, "isochoric_heat_capacity_J_per_K_mol_atoms": {"50 K": 1.5, "100 K": 8.2, "200 K": 17.7, "298 K": 21.2, "600 K": 23.9, "1000 K": 24.6}, "isochoric_specific_heat_at_298_K_J_per_g_K": 0.494, "mean_on_site_force_constant_N_per_m": {"Co": 200, "Al": 185}, "rms_displacement_along_one_axis_at_298_K_Å": {"Co": 0.057, "Al": 0.061}, "rms_displacement_along_one_axis_at_0_K_Å": {"Co": 0.037, "Al": 0.045}}, "measured": ["Measured: Debye temperature 630 K (calorimetric, adiabatic low-temperature calorimetry).", "Measured: standard entropy 54.4 J/(mol K) (cubic, 298 K)."], "structure": {"cell": {"a": 2.834}, "sites": [["Co", "1a", 0, 0, 0], ["Al", "1b", 0.5, 0.5, 0.5]], "relaxed_in": "r²SCAN", "starting_structure": "a calculated one from the Materials Project"}, "ground_state": {"method": "r²SCAN", "program": "dft", "energy_above_hull_meV_per_atom": 0, "magnetic_order": "antiferromagnetic"}, "notes_on_the_results": {"notes": ["The zone's boundary is listed only where a wave doubles the cell. The softest mode there has 72% of its kinetic energy on Co and 28% on Al.", "The forces are those of its calculated antiferromagnetic order at 0 K.", "The remaining notes are on the crystal's structure and ground state.", "In its magnetic order, a distortion strains the crystal by up to 1.7%, which is averaged out in the structure that is given."]}, "run_times": {"this_property": ["r²SCAN single point (4 atoms, 4,608 k-points, spin-polarised): 16 s on 4 vCPUs (AMD EPYC).", "r²SCAN single point, 16 runs (spin-polarised): from 40 s (4 atoms, 4,608 k-points) to 7.2 min (16 atoms, 1,152 k-points) on 16 vCPUs, summing to 57 min.", "phonopy, phonon spectrum and thermal properties from given force constants (2 atoms): 2 s on 4 vCPUs (Intel Xeon).", "phonopy, phonon density of states from given force constants (2 atoms): 1 s on 4 vCPUs (Intel Xeon).", "phonopy, phonon dispersion from given force constants (2 atoms): 1 s on 4 vCPUs (Intel Xeon).", "Together these used 15 vCPU-hours."]}}